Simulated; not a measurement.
{"formula": "HfNbCr", "space_group": "Imma", "property": "magnetic ordering temperature, exchange couplings and magnons", "method": {"name": "r²SCAN linear response, with a classical Monte Carlo", "program": "The DFT code and UppASD 6.0.2"}, "notes": ["The spins are turned slightly, with all the electrons free to relax, and the energy is mapped on E = −Σ J e·e over pairs of unit vectors, so a positive J favours parallel spins.", "The Curie–Weiss temperature is much rougher than an ordering temperature, and can have the wrong sign where couplings compete.", "A coupling's neighbours are the number of such pairs that an atom of its first site has, on average.", "The values leave out spin–orbit coupling.", "The remaining notes are on the crystal's structure and ground state.", "r²SCAN puts the magnetic metals Cr, Fe and Co too low in energy beside many of their compounds, so one that has been made can seem unstable, most of all where that element is among its competing phases.", "r²SCAN can give a metal moments that are too large, or that the real one lacks, and can choose the wrong order."], "caution": "Some of these results are doubtful; see the notes after them.", "values": {"neel_temperature_K": 587, "mean_field_temperature_K": 1110, "curie_weiss_temperature_K": -1070, "model_keeps_the_order": true, "magnon_bandwidth_meV": 447, "fastest_magnon_speed_km_per_s": 150, "slowest_magnon_speed_km_per_s": 83, "mean_spins_with_what_they_induce_μB": {"Cr": 1.42}, "chief_couplings": [{"pair": "Cr–Cr", "distance_Å": 2.65, "neighbours": 2, "spins": "opposed", "J_meV": -118.2}, {"pair": "Cr–Cr", "distance_Å": 4.62, "neighbours": 4, "spins": "parallel", "J_meV": 1.4}, {"pair": "Cr–Cr", "distance_Å": 5.33, "neighbours": 4, "spins": "opposed", "J_meV": -14.9}, {"pair": "Cr–Cr", "distance_Å": 5.33, "neighbours": 4, "spins": "opposed", "J_meV": 4.9}, {"pair": "Cr–Cr", "distance_Å": 5.42, "neighbours": 2, "spins": "parallel", "J_meV": 6.0}, {"pair": "Cr–Cr", "distance_Å": 7.03, "neighbours": 8, "spins": "parallel", "J_meV": -1.7}]}, "structure": {"cell": {"a": 5.303, "b": 5.42, "c": 7.487}, "sites": [["Hf", "4e", 0, 0.25, 0.6221], ["Nb", "4a", 0, 0, 0], ["Cr", "4c", 0.25, 0.25, 0.25]], "relaxed_in": "r²SCAN", "starting_structure": "a calculated one from the Alexandria database"}, "ground_state": {"method": "r²SCAN", "program": "dft", "energy_above_hull_meV_per_atom": 77, "magnetic_order": "antiferromagnetic"}, "notes_on_the_results": {"notes": ["In this calculation it is a metal.", "All of one atom's couplings add up to: Cr +286 meV. In such a sum each counts as positive where it favours this order. The model fades them out between 12 and 24 Å, and each sum is of the faded ones, though the chief couplings are given whole. In the model, parallel spins lie 282 meV per spin above this order, with the structure held.", "In the model this order is stable against every small turn, so no spiral, canting or other order lies lower.", "The magnons are from linear spin-wave theory without anisotropy. The higher magnons would be broadened by the electrons' spin flips.", "The response is on a k-mesh of 500 points, with a smearing of 0.1 eV.", "A metal's distant couplings converge slowly. In our test on 142 metals of up to 16 atoms, by the force theorem, a k-mesh 1.5 times as fine, with the couplings faded out by 36 Å, changed the mean-field temperature by a median 1%. It changed those stiffnesses and magnon speeds that we would give as values by a median 3%, and one in ten by over 14%, and it reversed the order's stability against small turns in 9 of the metals."]}, "run_times": {"this_property": ["r²SCAN single point (12 atoms, 72 k-points, spin-polarised, light settings): 29 s on 4 vCPUs (Intel Xeon).", "r²SCAN single point with exchange couplings (12 atoms, 500 k-points, spin-polarised): 17 min on 16 vCPUs (Intel Xeon).", "UppASD, classical Heisenberg Monte Carlo temperature scan with the model's ground state and spin waves (4 spins and 2,176 couplings per cell, supercells of some thousands of spins): 5.1 min on 4 vCPUs (AMD EPYC).", "Together these used 4.8 vCPU-hours."]}}